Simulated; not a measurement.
{"formula": "Cs3ZnCl5", "space_group": "I4/mcm", "property": "band gap under pressure", "method": {"name": "r²SCAN+rVV10, from cells of slightly less and more volume with the shape and atoms relaxed, at 0 K", "program": "dft", "known_error": "In our tests of r²SCAN on nine mostly stiff crystals without moments, the gap's dE/d ln V was on average 1.0 eV from the measured one and its dE/dP 7 meV per GPa, though a soft crystal's error per GPa can be many times that."}, "notes": ["The remaining notes are on the crystal's structure and ground state.", "The gap of a halide in r²SCAN+rVV10 is typically 25 to 35% too narrow, by our tests."], "structure": {"cell": {"a": 9.095, "c": 14.392}, "sites": [["Cs", "4a", 0, 0, 0.25], ["Cs", "8h", 0.161, 0.661, 0], ["Zn", "4b", 0, 0.5, 0.25], ["Cl", "4c", 0, 0, 0], ["Cl", "16l", 0.1423, 0.6423, 0.342]], "relaxed_in": "r²SCAN+rVV10", "starting_structure": "a measured one from the Crystallography Open Database"}, "values": {"gap_slope_with_pressure_meV_per_GPa": 114, "gap_slope_with_log_volume_eV": -1.89, "least_direct_gap_slope_with_log_volume_eV": -1.89, "hydrostatic_bulk_modulus_GPa": 16.6}, "ground_state": {"method": "r²SCAN+rVV10", "program": "dft", "energy_above_hull_meV_per_atom": 0, "band_gap_eV": 5.07, "magnetic_order": "none"}, "notes_on_the_results": {"notes": ["With 2% less and more volume (steps of 0.02 in ln V), and the shape and atoms relaxed, the pressure changes by +0.35 and −0.31 GPa, which is a bulk modulus of 16.6 GPa. Each 1% of volume changes a by 0.39% and c by 0.22%.", "The r²SCAN+rVV10 gap changes by +39 meV when squeezed and by −37 meV when stretched, so dE/d ln V is −1.89 eV and dE/dP is 113.6 meV per GPa.", "The gap stays direct, so the least direct gap has nearly the same slope."]}, "run_times": {"this_property": ["r²SCAN+rVV10 relaxation in a fixed cell, 5 runs (18 atoms, 75 k-points): from 8 s (1 step) to 13 s (2 steps) on 16 vCPUs (AMD EPYC), summing to 51 s.", "r²SCAN+rVV10 single point with band energies, 3 runs (18 atoms, 16 k-points, bands at 15 k-points): 7 to 10 s each on 16 vCPUs (AMD EPYC), summing to 24 s.", "Together these used 20 vCPU-minutes."]}}